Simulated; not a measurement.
{"formula": "CdSe", "space_group": "P6_3mc", "property": "a dopant's or impurity's charge states, levels and formation energy", "of": {"defect": "S on Se's site"}, "series": ["Guests on Se's site in CdSe (P6_3mc)", "S on Se's site in different crystals"], "results": {"r²SCAN+rVV10": {"method": {"name": "r²SCAN+rVV10 supercell at one k-point, searched from several starting structures in PBEsol, corrected for its size, and set against HSE06's band edges, with the energies of the states that are stable or nearly so from a larger supercell of 96 atoms at four k-points", "program": "VASP 6.6.1 for the supercells and the alignment of the band edges, and our DFT code for the host's permittivities, gap in HSE06 and competing phases, with our own scripts for the search, the relaxations and the size correction", "known_error": "As it's run here, against 16 measured levels of s and p elements on a site (12 in Si or Ge), this method was 0.09 eV off on average, or 7% of the gap (34% at worst), where guessing mid-gap is 31% off. That passed our mark. It gave no value for 2 more. The tests of the method as it's run here weren't blind: the calculation, and our rules for which values count, were refined after results on those cases had been seen, though nothing was fitted to them. Formation energies were checked only for 8 interstitial 3d metals in Si, and were 0.43 eV (16%) from measured ones on average, and mostly too low.", "formation_energies": "They are VASP's, all lowered by 0.02 eV, which is our DFT code's difference from it on single points at a charge of 0, each with its own elements. That is because VASP's PAW files here are lighter."}, "values": {"host_band_gap_in_HSE06_eV": 1.58, "stable_charges": [0], "transition_levels": [], "formation_energy_with_fermi_level_at_valence_band_top_eV": {"0": 0.03}, "formation_energy_with_fermi_level_in_mid_gap_eV": 0.03, "growth_for_these_energies": {"favours_the_defect": "most", "chemical_potentials_from_elements_at_0_K_eV": {"S": -0.12, "Se": 0.0}, "in_equilibrium_with": ["solid CdS from the Materials Project"]}}, "bader_charges": {"method": "Bader's partition of r²SCAN+rVV10's density in our DFT code, on VASP's structures and spins, in units of e. They are usually much smaller than formal charges.", "by_the_cell's_charge": {"0": {"guest": -0.93, "atom_that_it_replaces": -0.82, "nearest_neighbours": [{"element": "Cd", "count": 4, "mean_charge": 0.85, "in_the_perfect_crystal": 0.82}]}}}, "second_code": {"method": "Our DFT code repeated the stable states in r²SCAN+rVV10 as single points on VASP's structures and spins, with its own PAW files and its own energies of the elements. It then searched each for a lower electronic state, with the spin free and the atoms held. The structures, the band edges, any change in a larger supercell and any hydrogen-like estimate are taken from the first calculation, so those aren't checked.", "formation_energy_from_the_elements_in_mid_gap": {"VASP_eV": -0.07, "dft_eV": -0.09}, "search_by_charge": {"0": "It found no state more than 0.05 eV lower."}}}, "HSE06": {"method": {"name": "HSE06 supercell at one k-point, with the atoms relaxed from where r²SCAN+rVV10 left them after a search in PBEsol, and corrected for its size, with r²SCAN+rVV10's changes of energy in a larger supercell of 96 atoms at four k-points", "program": "Our DFT code, after the semilocal runs in VASP 6.6.1, with our own scripts for the search, the relaxations and the size correction", "known_error": "As it's run here, against 18 measured levels of s and p elements on a site (13 in Si or Ge), this method was 0.08 eV off on average, or 9% of the gap (36% at worst), and mostly too high, where guessing mid-gap is 32% off. That passed our mark. The tests of the method as it's run here weren't blind: the calculation, and our rules for which values count, were refined after results on those cases had been seen, though nothing was fitted to them."}, "values": {"host_band_gap_eV": 1.58, "stable_charges": [0], "transition_levels": []}, "second_code": {"method": "For a random sample, VASP repeated this study in HSE06 with its own PAW files, from the same structures of r²SCAN's, which it relaxed. It shares the host's gap, the step from the supercell's k-point to the valence-band top, the permittivity and r²SCAN's changes in a larger supercell. It tried only the spins that r²SCAN had, and made no search for a lower state.", "formation_energy_from_the_elements_in_mid_gap": {"dft_eV": -0.04, "VASP_eV": 0.0}, "result": "Neither code has a settled deep level."}}, "DD-RSH-CAM": {"method": {"name": "DD-RSH-CAM supercell at one k-point, with the atoms relaxed from where r²SCAN+rVV10 left them after a search in PBEsol, and corrected for its size, with r²SCAN+rVV10's changes of energy in a larger supercell of 96 atoms at four k-points", "program": "Our DFT code, after the semilocal runs in VASP 6.6.1, with our own scripts for the search, the relaxations and the size correction", "known_error": "As it's run here, against 16 measured levels of s and p elements on a site (13 in Si or Ge), this method was 0.10 eV off on average, or 10% of the gap (42% at worst), and mostly too high, where guessing mid-gap is 31% off. That passed our mark. It gave no value for 2 more. The tests of the method as it's run here weren't blind: the calculation, and our rules for which values count, were refined after results on those cases had been seen, though nothing was fitted to them."}, "values": {"host_band_gap_eV": 2.1, "stable_charges": [0], "transition_levels": []}, "second_code": {"method": "For a random sample, VASP repeated this study in DD-RSH-CAM with its own PAW files, from the same structures of r²SCAN's, which it relaxed. It shares the host's gap, the step from the supercell's k-point to the valence-band top, the permittivity and r²SCAN's changes in a larger supercell. It tried only the spins that r²SCAN had, and made no search for a lower state.", "result": "Neither code has a settled deep level."}}}, "agreement": "The functionals r²SCAN+rVV10, HSE06 and DD-RSH-CAM agree that this defect stays neutral, with no donor or acceptor level. These results aren't independent: the hybrids start from r²SCAN+rVV10's structures and spins, or from each other's, and try no other charge, and r²SCAN+rVV10 takes HSE06's band edges.", "formation_energy_from_the_elements_in_mid_gap": {"about": "The guest comes from its element at 0 K, and any atom that it replaces returns to its own, so no compound limits their chemical potentials. The Fermi level is in the middle of HSE06's gap, and each method has its own lowest charge there. The elements have r²SCAN's structures and magnetic orders in each method, but for weak moments and moves worth under 0.05 eV, and any change that r²SCAN found in a larger supercell is added in each. Unless it's noted otherwise, the r²SCAN and rev-vdW-DF2 values are VASP's, shifted by our DFT code's difference from it on single points in r²SCAN. The HSE06 value comes from the same code and supercells as its levels, with no dispersion forces. The rev-vdW-DF2 value comes from single points in VASP on r²SCAN's structures and spins, at each charge within 0.5 eV of the lowest in r²SCAN. HSE06's and rev-vdW-DF2's formation energies haven't been checked against measurements.", "r²SCAN+rVV10": {"program": "VASP, shifted towards our DFT code", "charge": 0, "energy_eV": -0.09}, "HSE06": {"program": "our DFT code", "charge": 0, "energy_eV": -0.04, "by_charge_with_fermi_level_at_valence_band_top_eV": {"0": -0.04}}, "rev-vdW-DF2": {"program": "VASP, shifted towards our DFT code", "charge": 0, "energy_eV": -0.17}, "agreement": {"on_the_sign": "too near zero to tell", "spread_eV": 0.13}}, "explaining_quantities": {"about": "These are for the first supercell, and the charges that came out stable, except those whose energy is only an estimate. Each functional relaxes from the last one's structure, and stops once it's predicted to gain under 8 meV more (16 in r²SCAN, after its first step), so distances may be a few hundredths of an Å off its own minimum, or still the last one's. One k-point can split bonds that should be equal, by as much as 6% for a soft centre in a narrow gap, and so a splitting of that size doesn't show a real distortion. A guest's move off its site may be false too. Orbitals are Kohn–Sham ones at the supercell's one k-point, which misses the band edges, and count from that functional's own valence-band top with no correction for the cell's charge, so they aren't transition levels. The nearest atoms needn't all be bonded.", "host_band_edges_on_r²SCAN+rVV10's_structure_with_the_mean_potentials_aligned": {"r²SCAN+rVV10": {"valence_band_top_eV": 0.0, "conduction_band_bottom_eV": 1.07}, "HSE06": {"valence_band_top_eV": -0.29, "conduction_band_bottom_eV": 1.3}}, "host_static_permittivity_in_r²SCAN_principal_values": [9.4, 9.4, 9.9], "r²SCAN+rVV10": {"moments_and_shares": "within VASP's atomic spheres", "nearest_atoms_of_the_replaced_atom_Å": {"Cd": [2.64, 2.64, 2.64, 2.65]}, "by_charge": {"0": {"no_atom_moved_in_this_functional": true, "nearest_atoms_Å": {"Cd": [2.55, 2.56, 2.56, 2.56]}, "guest_off_its_site_Å": 0.01, "largest_move_of_a_host_atom_Å": 0.1, "the_cell's_moment_μB": 0, "highest_filled_orbital": {"eV": -0.19, "percent_on_the_guest": 2}, "lowest_empty_orbital": {"eV": 2.12, "percent_on_the_guest": 3}}}}, "HSE06": {"moments_and_shares": "Hirshfeld's and Voronoi's, in our DFT code", "nearest_atoms_of_the_replaced_atom_Å": {"Cd": [2.64, 2.64, 2.64, 2.65]}, "by_charge": {"0": {"no_atom_moved_in_this_functional": true, "nearest_atoms_Å": {"Cd": [2.55, 2.56, 2.56, 2.56]}, "guest_off_its_site_Å": 0.01, "largest_move_of_a_host_atom_Å": 0.1, "the_cell's_moment_μB": 0, "highest_filled_orbital": {"eV": -0.21, "percent_on_the_guest": 2}, "lowest_empty_orbital": {"eV": 2.65, "percent_on_the_guest": 2}}}}, "DD-RSH-CAM": {"moments_and_shares": "Hirshfeld's and Voronoi's, in our DFT code", "nearest_atoms_of_the_replaced_atom_Å": {"Cd": [2.64, 2.64, 2.64, 2.65]}, "by_charge": {"0": {"no_atom_moved_in_this_functional": true, "nearest_atoms_Å": {"Cd": [2.55, 2.56, 2.56, 2.56]}, "guest_off_its_site_Å": 0.01, "largest_move_of_a_host_atom_Å": 0.1, "the_cell's_moment_μB": 0, "highest_filled_orbital": {"eV": -0.21, "percent_on_the_guest": 2}, "lowest_empty_orbital": {"eV": 3.17, "percent_on_the_guest": 2}}}}}, "structure": {"host": {"relaxed_in": "r²SCAN+rVV10", "relaxed_by": "our DFT code", "cell": {"a": 4.316, "c": 7.043}, "sites": [["Cd", "2b", "1/3", "2/3", 0], ["Se", "2b", "1/3", "2/3", 0.3757]], "starting_structure": "a measured one from the Crystallography Open Database"}, "defect_in_r²SCAN+rVV10": {"supercell_vectors_Å": [[8.633, 0.0, -7.043], [-4.316, 7.476, -7.043], [4.316, 7.476, 7.043]], "the_16_nearest_atoms_from_the_guest_by_charge_Å": {"0": [["Cd", -2.09, -1.2, 0.83], ["Cd", 0.0, 2.41, 0.85], ["Cd", 2.09, -1.21, 0.85], ["Cd", -0.01, 0.0, -2.56], ["Se", 2.13, -1.25, 3.5], ["Se", 4.29, -0.01, -0.01], ["Se", 2.13, -1.24, -3.5], ["Se", -0.01, 2.47, 3.5], ["Se", -0.01, 2.47, -3.5], ["Se", -2.15, 3.72, 0.0], ["Se", -2.15, -1.24, -3.5], ["Se", -2.17, -1.25, 3.49], ["Se", 2.14, 3.72, 0.01], ["Se", -2.16, -3.72, -0.01], ["Se", 2.15, -3.73, 0.01], ["Se", -4.3, 0.0, 0.01]]}}}, "notes": {"on all the methods": ["Charges from +2 to −2 were calculated, in a supercell of 48 atoms whose images lie 11.1 Å apart. There, at one mean-value k-point, away from Γ, VASP relaxed 25 defect structures with PBEsol, and then, with r²SCAN+rVV10, the best at each charge that the defect held. A relaxation stops, often at its first step in the second functional, once it is predicted to gain under 4 meV more in the first or 8 meV in the second (16 after its first step), and that gain is counted. One that runs out of steps may have up to 50 meV left. The size correction (after Kumagai and Oba) uses a static permittivity of 9.4 to 10.0 by axis. Of the structures in PBEsol, 4 began from random distortions, at a charge of 0. Where PBEsol left other forms near the best there, the lowest few were relaxed in r²SCAN+rVV10 too. That stage found no clearly lower state that is counted.", "At a charge of 0, it has 4 Cd at 2.56 Å, where Se had 4 Cd at 2.64 Å.", "An electron that might trap itself beside it wasn't sought.", "Only the nearest neighbours are listed, so longer bonds may be left out.", "Every value leaves out spin–orbit coupling, which in r²SCAN+rVV10 narrows the host's gap by 0.12 eV (11%).", "The host was relaxed with its symmetry kept. On a coarser k-mesh that both codes took, VASP's gap with the supercell's PAW files differs from our DFT code's in HSE06 by −0.005 eV (−0.3%), and in DD-RSH-CAM by +0.011 eV (+0.5%).", "DD-RSH-CAM's share of exact exchange comes from the electronic permittivity in r²SCAN, and wasn't made self-consistent. Fitted to the screening in the random-phase approximation on r²SCAN's bands, its inverse range is 1.19 Å⁻¹.", "The search can still miss a lower structure. In 91 settled defects of a random sample, twelve further random starting structures at each charge that they held lowered the least energy at some Fermi level by over 0.1 eV in 11, in r²SCAN's first supercell. The median of those falls was 0.4 eV (17% of the gap), and the largest 1.9 eV. Counting unstable charges too, 27 of 424 states fell by over 0.1 eV. This record's values include no such further random structures.", "To scale any error here, 0.1 eV is 6.3% of this crystal's gap in HSE06. The tests and other runs of ours that the methods' notes cite mostly used earlier builds of the programs."], "on r²SCAN+rVV10": ["Aligned by the mean electrostatic potential, HSE06's valence-band top lies 0.29 eV below r²SCAN+rVV10's, and its conduction-band bottom 0.22 eV above r²SCAN+rVV10's, whose gap is 1.07 eV with the supercell's settings. Unless it is said below, a deep level stays put while those edges move, so its depth changes by that edge's shift.", "With r²SCAN+rVV10, VASP also relaxed the states that are stable or nearly so in a larger supercell, of 96 atoms whose images lie 14.1 Å apart, and corrected them likewise. That changed their energies by 0.00 eV at 0. In that cell they and the perfect crystal were last relaxed with four k-points in place of one, which by itself changed their energies by up to 0.01 eV. The results include those changes, while the structures are the first cell's. Any other charge takes the change of the nearest one that was repeated. Counting from the valence-band top, the first cell alone gave no level in the gap.", "The defect is neutral at every Fermi level, with no level in the gap.", "With the Fermi level at the valence-band top, the formation energy is 1.19 eV at a charge of +2. By these runs that charge is never stable, and in a larger cell the defect may not keep it.", "The chemical potentials rest on energies at 0 K in r²SCAN+rVV10, by our DFT code, of the elements, the host and any competing phases, each relaxed within its symmetry and searched for lower magnetic states in small cells. Those phases were picked from lists of known and predicted crystals by earlier calculations and learned potentials' estimates, so one may have been missed. Unmeasured cells that seem to be only the host with a little of the guest weren't counted.", "The formation energy depends only on the difference between the two chemical potentials, and other pairs may give the same."], "on HSE06": ["Our DFT code then relaxed the perfect cell and two of the defect's structures in HSE06, on the same lattice but without dispersion forces. The perfect cell's atoms hardly moved. The valence-band top and the gap of 1.58 eV are HSE06's by our DFT code for the crystal's own cell, whose atoms were relaxed likewise, but on a k-mesh and with its symmetry kept. That hardly changed the gap.", "At each structure's end our DFT code searched for a lower electronic state, with the net spin free. The atoms were held in that search, so it can miss a state that is lower only once they have moved. For the states that count it found none more than 0.03 eV lower.", "With r²SCAN+rVV10, VASP also relaxed the states that are stable or nearly so in a larger supercell, of 96 atoms whose images lie 14.1 Å apart, and corrected them likewise. That changed their energies by 0.00 eV at 0. In that cell they and the perfect crystal were last relaxed with four k-points in place of one, which by itself changed their energies by up to 0.01 eV. HSE06 wasn't run in that cell, and its energies at those charges are given the same changes. Any other charge takes the change of the nearest one that was repeated.", "The defect is neutral at every Fermi level, with no level found in the gap. No positive state was found to be stable in the gap (though the crossing (+2/0) lies only 0.42 eV inside the valence band). No negative state was found to be stable in the gap.", "Counting from the valence-band top, the study from r²SCAN+rVV10's energies, in the same gap, has no level in the gap.", "The defect's own relaxation in HSE06 gained 0.01 eV at +2 and 0.00 eV at 0."], "on DD-RSH-CAM": ["Our DFT code then relaxed the perfect cell and two of the defect's structures in DD-RSH-CAM, on the same lattice but without dispersion forces. The perfect cell's atoms hardly moved. The valence-band top and the gap of 2.10 eV are DD-RSH-CAM's by our DFT code for the crystal's own cell, whose atoms were relaxed likewise, but on a k-mesh and with its symmetry kept. That hardly changed the gap. DD-RSH-CAM's share of exact exchange falls from 100% at short range to 16% at long range, which is the inverse of the crystal's electronic permittivity, and is half way between at 0.4 Å.", "At each structure's end our DFT code searched for a lower electronic state, with the net spin free. The atoms were held in that search, so it can miss a state that is lower only once they have moved. For the states that count it found none more than 0.03 eV lower.", "With r²SCAN+rVV10, VASP also relaxed the states that are stable or nearly so in a larger supercell, of 96 atoms whose images lie 14.1 Å apart, and corrected them likewise. That changed their energies by 0.00 eV at 0. In that cell they and the perfect crystal were last relaxed with four k-points in place of one, which by itself changed their energies by up to 0.01 eV. DD-RSH-CAM wasn't run in that cell, and its energies at those charges are given the same changes. Any other charge takes the change of the nearest one that was repeated.", "The defect is neutral at every Fermi level, with no level found in the gap. No positive state was found to be stable in the gap (though the crossing (+2/0) lies only 0.20 eV inside the valence band). No negative state was found to be stable in the gap.", "Counting from the valence-band top, the study from r²SCAN+rVV10's energies, in HSE06's gap of 1.6 eV, has no level in the gap.", "At a charge of +2 it can rearrange, but the best such structure that was found misses being stable by 0.40 eV where it comes nearest: it has 1 Se at 2.26 Å and 3 Cd at 2.64 to 2.67 Å, where Se had 4 Cd at 2.64 Å (of which 1 Cd is now 4.25 Å away), and lies 1.1 Å off the site, and one Se atom has moved 1.1 Å towards the defect's site.", "The defect's own relaxation in DD-RSH-CAM gained 0.01 eV at +2 and 0.00 eV at 0."]}, "run_times": ["HSE06 single point, with a search for lower states, in our DFT code (48 atoms): 189 s on 8 vCPUs (AMD EPYC).", "HSE06 relaxation, with a search for lower states, in our DFT code, 3 runs (48 atoms): 92 to 249 s each on 8 vCPUs (AMD EPYC).", "HSE06 band edges of the host in our DFT code (4 atoms): 6 s on 16 vCPUs (AMD EPYC).", "HSE06 relaxation of the host's own cell in our DFT code (4 atoms): 55 s on 8 vCPUs (Intel Xeon).", "DD-RSH-CAM single point, with a search for lower states, in our DFT code (48 atoms): 236 s on 8 vCPUs (AMD EPYC).", "DD-RSH-CAM relaxation, with a search for lower states, in our DFT code, 3 runs (48 atoms): 107 to 284 s each on 8 vCPUs (AMD EPYC).", "DD-RSH-CAM band edges of the host in our DFT code (4 atoms): 9 s on 16 vCPUs (AMD EPYC).", "DD-RSH-CAM relaxation of the host's own cell in our DFT code (4 atoms): 51 s on 8 vCPUs (Intel Xeon).", "HSE06 single point of a reference in our DFT code, 2 runs (3 to 32 atoms): 17 to 44 s each on 8 vCPUs (AMD EPYC).", "r²SCAN+rVV10 single point, with a search for lower states, in our DFT code, 2 runs (48 atoms): 43 to 75 s each on 8 vCPUs (AMD EPYC).", "r²SCAN+rVV10 single point of a reference in our DFT code, 2 runs (3 to 32 atoms): 3 to 9 s each on 8 vCPUs (AMD EPYC, Intel Xeon)."]}